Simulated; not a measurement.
{"material": "amorphous SiO₂/largely crystalline HfO₂ with an oxide layer of 50% Ge and 50% La, at 3.6×10¹⁴ cations/cm²", "family": "thinner and thicker dipole layers between amorphous silica and largely crystalline hafnia", "design": {"dopant": "La", "codopant": "Ge", "share": 50, "cations": 4}, "added_cations_1e14_per_cm2": {"Ge": 1.81, "La": 1.81}, "method": "Learned potentials made this structure. NEP89 quenched the two films, and PET-MAD relaxed them, and then, with every mass set to 25 u, melted the middle of the stack at 5000 K, held it at 3200 K for 4.5 ps, cooled it to 1400 K in 9 ps and then to 100 K, and relaxed it. r²SCAN at 500 eV (PAW, Γ point, dipole correction) then relaxed it for up to 12 steps, towards 0.12 eV/Å. Atoms tagged 0 stayed where the potentials put them, and those tagged 2 moved as one body. The undoped stacks' and crystalline oxides' values were calculated beforehand in the DFT code, with the same PAW files. A threshold shift is the vacuum step of a blank, which is the same stack with a layer of HfO₂, less this stack's. The blank's layer has as many cations as this one. What HSE06 adds to the blank is taken from a blank with eight. No cell was tested for whether bonds still join the silica to the hafnia.", "check_against_measurements": "At this dose the method failed its check. With La, Al and Y, mean shifts from the blank were 0.165 V off, where predicting no shift gives 0.166, though the three came out in the measured order. From the stack with no layer, which wasn't the check's zero, they were 0.05 V off. The measured values were interpolated or scaled from other doses, and the other elements and quantities are unchecked at this one. No measured shift was compared for Ge. Measured with La alone, in other stacks: −55 mV for each 10¹⁴/cm² (Suarez-Segovia et al., IEEE Electron Device Letters), and −0.35 V from a cap of unknown dose (Sato et al., VLSI Symposium 2008).", "limits": "There is no silicon channel, gate metal or fixed charge, and the layer was put at the interface by hand. The potentials have no explicit long-range electrostatics. PET-MAD's energies favour large dipoles more than r²SCAN's do, so it probably exaggerates differences between layers. The slab's free faces can set its gap. The melt's height is fixed by an assumed volume for each oxide, which the added thickness mostly repeats.", "note": "This is one small glass. Its step scatters from glass to glass by 0.6 to 1.2 V, depending on the layer, so only the mean of many is a prediction. A state's shares are as the DFT code divides it among the atoms, and another division would give other shares.", "zero_of_the_shifts": "The blank only adds HfO₂ to HfO₂, which should shift nothing, yet its vacuum step lies 0.21 ± 0.05 V from that of the stack with no layer, for an unknown cause. So the zero of these shifts is unsure by about that much, and those from the blank were mostly more negative than the measured ones.", "threshold_shift_of_all_cells_V": {"mean": -0.225, "standard_error": 0.069, "cells": 127, "mean_from_the_stack_with_no_layer": -0.007}, "r2SCAN": {"vacuum_step_hafnia_less_silica_eV": -0.298, "slab_gap_eV": 4.088, "highest_filled_state_shares": {"O": 0.96, "Si": 0.0, "Hf": 0.02, "La": 0.01, "Ge": 0.01}, "lowest_empty_state_shares": {"O": 0.69, "Si": 0.19, "Hf": 0.05, "La": 0.05, "Ge": 0.03}, "threshold_shift_V": -1.369, "largest_force_left_eV_per_angstrom": 0.105, "dopants": {"Ge": {"effective_coordination_number": 3.95, "oxygen_bond_angstrom": 1.76, "share_of_its_oxygens_on_Si": 0.0, "share_of_its_oxygens_on_Hf": 0.88}, "La": {"effective_coordination_number": 3.91, "oxygen_bond_angstrom": 2.351, "share_of_its_oxygens_on_Si": 0.0, "share_of_its_oxygens_on_Hf": 0.88}}, "Si_O_Si_bridges": 47, "oxygens_on_one_Si": 2, "O_O_bonds": 0}, "structure_from_the_learned_potentials": {"cell_angstrom": [10.5, 10.5, 28.0], "elements": "O O O Si O O Si O O Si Si Si O O Si Si O Si O Si O Si Si Si O O Si O Si O O O Si Si O O Si O O Si O O Si O O O O O O O O O O Si O Si Si O O Si O O O O O O O O Si O O O O O O O Hf Hf Hf Hf Hf Hf O Hf O Hf O O O O Hf O Hf O O O Hf O O Hf O O O O O O Hf Hf O O O O Hf Hf O O O O O O O O O O Hf O O O O O Hf Hf Hf Hf O Hf O Hf O O O O O Hf La Ge La Ge O O O O O O O", "tags": "10010000100000111011110111110010001010000100001011110011000110000111010121122221211111121222112222112211111121212121211121222121221122221212122111111111111", "positions_angstrom": [[1.409, 10.098, 12.738], [1.394, 6.51, 7.481], [8.62, 4.161, 5.224], [0.485, 6.618, 11.157], [8.257, 10.079, 8.764], [5.277, 7.773, 5.696], [3.845, 8.242, 6.264], [9.301, 0.424, 6.662], [4.974, 8.311, 10.218], [4.896, 7.31, 8.974], [1.675, 0.043, 8.849], [8.517, 4.153, 8.352], [9.757, 8.275, 7.395], [2.667, 0.768, 7.812], [8.207, 10.352, 10.398], [7.032, 2.522, 11.124], [5.662, 2.314, 12.019], [6.628, 7.547, 6.55], [4.25, 5.954, 9.623], [2.674, 0.148, 11.867], [4.097, 1.96, 9.951], [5.99, 6.611, 12.795], [4.367, 3.67, 6.266], [5.449, 9.11, 11.527], [9.547, 9.757, 11.115], [9.854, 5.535, 11.663], [8.32, 5.172, 11.27], [1.259, 6.89, 15.008], [2.022, 5.938, 6.099], [6.277, 7.185, 8.116], [6.77, 9.872, 11.002], [3.202, 4.806, 6.132], [3.911, 0.792, 6.802], [8.727, 9.536, 7.313], [6.477, 2.788, 9.61], [3.847, 7.892, 7.868], [10.413, 9.365, 12.463], [3.892, 2.138, 5.844], [4.679, 3.568, 7.856], [0.535, 7.675, 8.202], [0.061, 2.708, 6.393], [7.828, 3.734, 11.893], [7.195, 4.681, 5.894], [7.486, 8.92, 6.482], [1.434, 8.998, 8.446], [0.747, 5.16, 5.382], [0.384, 7.84, 12.2], [3.81, 9.864, 6.021], [0.093, 7.085, 9.656], [8.153, 1.389, 10.933], [5.924, 8.244, 12.812], [3.014, 1.681, 12.284], [7.202, 4.192, 7.432], [10.064, 4.243, 6.043], [7.212, 6.246, 11.75], [3.577, 5.612, 11.077], [5.148, 2.332, 8.784], [7.341, 6.294, 5.833], [0.371, 0.977, 8.648], [4.119, 2.529, 11.467], [2.19, 0.032, 10.352], [2.702, 7.331, 5.509], [9.688, 4.899, 7.495], [8.979, 2.593, 8.468], [5.714, 4.137, 5.416], [2.017, 6.063, 11.169], [3.634, 4.04, 11.392], [8.273, 4.988, 9.682], [9.943, 1.676, 7.517], [4.508, 6.257, 12.216], [5.21, 1.019, 7.798], [4.102, 9.874, 12.078], [10.031, 0.838, 22.776], [3.716, 6.284, 15.394], [9.911, 4.42, 19.151], [1.282, 3.232, 20.76], [3.034, 4.649, 21.242], [1.281, 1.986, 22.348], [8.287, 7.231, 22.351], [1.259, 7.3, 18.617], [6.533, 4.65, 21.241], [8.234, 5.494, 18.143], [8.126, 3.394, 17.417], [1.099, 0.113, 18.289], [9.737, 1.988, 14.543], [0.996, 2.237, 15.411], [8.187, 9.022, 16.432], [8.293, 8.48, 20.769], [6.372, 9.615, 18.929], [1.283, 5.759, 20.961], [10.034, 9.895, 21.254], [1.285, 8.481, 20.768], [8.284, 8.692, 18.389], [4.997, 2.341, 16.812], [10.037, 8.527, 22.731], [3.033, 8.529, 22.724], [8.283, 1.984, 22.346], [3.031, 3.282, 22.716], [8.365, 0.504, 17.976], [5.029, 3.595, 18.561], [10.032, 3.28, 22.722], [4.782, 0.511, 20.957], [0.067, 1.792, 18.926], [2.744, 0.937, 15.1], [7.32, 1.184, 15.611], [2.272, 1.877, 17.548], [8.593, 2.273, 18.926], [4.428, 8.69, 18.584], [4.784, 5.763, 20.953], [6.955, 7.106, 18.113], [6.53, 3.28, 22.712], [3.177, 7.216, 19.005], [3.031, 9.897, 21.25], [5.82, 6.414, 16.204], [3.038, 6.086, 22.77], [6.646, 4.633, 19.218], [8.285, 0.507, 20.962], [1.523, 5.572, 17.453], [10.154, 9.533, 19.135], [3.099, 4.097, 19.091], [3.032, 0.841, 22.772], [4.799, 8.055, 16.72], [1.28, 0.509, 20.963], [4.78, 3.237, 20.758], [6.532, 9.898, 21.25], [7.841, 5.593, 16.214], [6.534, 6.087, 22.769], [2.93, 10.008, 19.151], [8.288, 3.232, 20.76], [8.285, 5.76, 20.958], [9.032, 0.053, 15.482], [6.405, 0.7, 17.403], [4.781, 1.987, 22.342], [4.786, 7.233, 22.348], [10.033, 6.085, 22.774], [10.034, 4.646, 21.246], [0.181, 3.371, 16.738], [1.284, 7.232, 22.352], [0.307, 0.406, 16.399], [6.535, 8.529, 22.722], [6.412, 1.971, 18.907], [4.784, 8.485, 20.766], [6.53, 0.84, 22.77], [1.178, 3.591, 18.471], [8.037, 3.491, 15.202], [3.622, 1.313, 16.528], [2.782, 8.463, 15.252], [2.131, 5.532, 15.685], [1.579, 8.717, 17.307], [2.078, 3.923, 15.011], [5.168, 4.887, 17.111], [6.247, 5.977, 14.222], [4.476, 10.384, 17.096], [9.603, 7.04, 18.442], [9.557, 9.637, 13.782]]}, "structure_after_r2SCAN": {"cell_angstrom": [10.5, 10.5, 28.0], "elements": "O O O Si O O Si O O Si Si Si O O Si Si O Si O Si O Si Si Si O O Si O Si O O O Si Si O O Si O O Si O O Si O O O O O O O O O O Si O Si Si O O Si O O O O O O O O Si O O O O O O O Hf Hf Hf Hf Hf Hf O Hf O Hf O O O O Hf O Hf O O O Hf O O Hf O O O O O O Hf Hf O O O O Hf Hf O O O O O O O O O O Hf O O O O O Hf Hf Hf Hf O Hf O Hf O O O O O Hf La Ge La Ge O O O O O O O", "tags": "10010000100000111011110111110010001010000100001011110011000110000111010121122221211111121222112222112211111121212121211121222121221122221212122111111111111", "positions_angstrom": [[1.446, 10.108, 12.704], [1.394, 6.51, 7.481], [8.62, 4.161, 5.224], [0.507, 6.604, 11.137], [8.257, 10.079, 8.764], [5.277, 7.773, 5.696], [3.845, 8.242, 6.264], [9.301, 0.424, 6.662], [4.979, 8.332, 10.203], [4.896, 7.31, 8.974], [1.675, 0.043, 8.849], [8.517, 4.153, 8.352], [9.757, 8.275, 7.395], [2.667, 0.768, 7.812], [8.241, 10.351, 10.398], [7.035, 2.529, 11.116], [5.673, 2.31, 12.009], [6.628, 7.547, 6.55], [4.271, 5.958, 9.629], [2.708, 0.148, 11.85], [4.11, 1.949, 9.95], [6.051, 6.58, 12.725], [4.367, 3.67, 6.266], [5.479, 9.106, 11.52], [9.621, 9.783, 11.046], [9.853, 5.547, 11.663], [8.327, 5.196, 11.244], [1.743, 6.806, 14.748], [2.022, 5.938, 6.099], [6.277, 7.185, 8.116], [6.829, 9.827, 11.021], [3.202, 4.806, 6.132], [3.911, 0.792, 6.802], [8.727, 9.536, 7.313], [6.483, 2.794, 9.601], [3.847, 7.892, 7.868], [10.472, 9.365, 12.401], [3.892, 2.138, 5.844], [4.679, 3.568, 7.856], [0.535, 7.675, 8.202], [0.061, 2.708, 6.393], [7.829, 3.758, 11.875], [7.195, 4.681, 5.894], [7.486, 8.92, 6.482], [1.434, 8.998, 8.446], [0.747, 5.16, 5.382], [0.443, 7.849, 12.135], [3.81, 9.864, 6.021], [0.092, 7.054, 9.635], [8.151, 1.39, 10.94], [5.906, 8.213, 12.812], [3.01, 1.688, 12.258], [7.202, 4.192, 7.432], [10.064, 4.243, 6.043], [7.193, 6.296, 11.574], [3.593, 5.604, 11.078], [5.148, 2.332, 8.784], [7.341, 6.294, 5.833], [0.371, 0.977, 8.648], [4.131, 2.529, 11.463], [2.232, 0.02, 10.331], [2.702, 7.331, 5.509], [9.688, 4.899, 7.495], [8.979, 2.593, 8.468], [5.714, 4.137, 5.416], [2.033, 6.042, 11.138], [3.645, 4.032, 11.362], [8.298, 4.988, 9.667], [9.943, 1.676, 7.517], [4.537, 6.222, 12.227], [5.21, 1.019, 7.798], [4.144, 9.889, 12.066], [10.488, 0.731, 22.583], [4.154, 6.188, 15.322], [10.352, 4.3, 18.955], [1.739, 3.124, 20.567], [3.491, 4.542, 21.048], [1.739, 1.879, 22.155], [8.745, 7.124, 22.158], [1.706, 7.21, 18.438], [6.991, 4.543, 21.047], [8.704, 5.374, 17.925], [8.589, 3.311, 17.19], [1.535, 0.022, 18.083], [10.086, 1.958, 14.404], [1.387, 2.158, 15.212], [8.563, 8.918, 16.283], [8.75, 8.373, 20.575], [6.826, 9.517, 18.75], [1.74, 5.652, 20.768], [10.492, 9.788, 21.061], [1.742, 8.374, 20.574], [8.728, 8.559, 18.217], [5.419, 2.23, 16.663], [10.495, 8.42, 22.537], [3.49, 8.422, 22.531], [8.74, 1.877, 22.153], [3.488, 3.174, 22.523], [8.818, 0.457, 17.686], [5.497, 3.485, 18.386], [10.489, 3.173, 22.528], [5.24, 0.404, 20.764], [0.508, 1.688, 18.742], [3.166, 0.871, 14.904], [7.636, 1.105, 15.434], [2.713, 1.764, 17.38], [9.046, 2.206, 18.712], [4.858, 8.595, 18.413], [5.242, 5.656, 20.76], [7.416, 6.97, 17.941], [6.988, 3.173, 22.519], [3.625, 7.111, 18.815], [3.488, 9.79, 21.057], [6.258, 6.324, 16.063], [3.495, 5.979, 22.576], [7.132, 4.508, 19.027], [8.742, 0.4, 20.768], [1.943, 5.492, 17.255], [10.592, 9.438, 18.93], [3.563, 4.0, 18.887], [3.49, 0.734, 22.579], [5.293, 7.984, 16.562], [1.738, 0.402, 20.77], [5.238, 3.13, 20.564], [6.99, 9.791, 21.056], [8.288, 5.512, 15.979], [6.992, 5.98, 22.575], [3.372, 9.909, 18.967], [8.746, 3.124, 20.566], [8.743, 5.653, 20.764], [9.366, 0.034, 15.433], [6.805, 0.583, 17.244], [5.239, 1.879, 22.149], [5.243, 7.126, 22.154], [10.491, 5.978, 22.58], [10.492, 4.539, 21.052], [0.66, 3.265, 16.58], [1.742, 7.125, 22.159], [0.741, 0.32, 16.196], [6.993, 8.422, 22.528], [6.885, 1.865, 18.728], [5.241, 8.378, 20.572], [6.988, 0.733, 22.577], [1.643, 3.483, 18.299], [8.302, 3.423, 14.963], [4.04, 1.22, 16.339], [3.278, 8.382, 15.082], [2.551, 5.446, 15.498], [2.041, 8.614, 17.117], [2.497, 3.846, 14.798], [5.682, 4.746, 16.92], [6.544, 5.888, 14.053], [4.87, 10.274, 16.89], [10.056, 6.93, 18.247], [9.589, 9.603, 13.687]]}, "run_times": ["melt and quench of 2 cells with the learned potential PET-MAD, 64 runs (155 atoms): 2,180 to 5,433 s each on 4 vCPUs (AMD EPYC, Intel Xeon).", "r²SCAN relaxation, 128 runs (155 atoms): 104 to 811 s each on 16 vCPUs (AMD EPYC, Intel Xeon).", "HSE06 single point, 4 runs (155 atoms): 494 to 588 s each on 16 vCPUs (AMD EPYC)."]}